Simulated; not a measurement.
{"formula": "SrAuIn", "space_group": "P-62m", "property": "relaxed structure and formation energy", "method": {"name": "r²SCAN", "program": "dft", "known_error": "On alloys and other crystals with few anions or none in our tests, it missed measured formation enthalpies by 0.05 eV per atom and volumes by 1.5% on average. Its competing phases and elements may have used any of our builds. Put on one zero, their energies agreed within 0.13 meV per atom in nine of ten, but about one magnetic run in fifty ended in another state."}, "notes": ["A learned potential took the relaxation's first steps, and DFT finished it. No distortion of lower symmetry was looked for, except any that an order of spins or orbitals brings, so the crystal may be unstable against one.", "The values with spin–orbit coupling rest on a further run, with no atom moved. All the others leave it out.", "The hull is built from a list of measured and predicted phases of these elements, in the same method. Most of those were relaxed by a learned potential and then loosely by DFT, which in a few left the potential's cell as it was.", "In our tests the cohesive energies of 22 transition metals missed by 0.4 eV per atom on average, and a compound carries its elements' errors in proportion.", "The states at the Fermi level are averaged over about 0.1 eV.", "A label such as Au1 counts that element's sites, in the structure's order.", "The formation energy is relative to fcc Sr (ferromagnetic in r²SCAN, unlike the real metal; the moments lower that metal by about 8 meV per Sr atom), fcc Au and tetragonal In."], "values": {"formation_energy_eV_per_atom": -0.725, "energy_above_hull_meV_per_atom": 20, "cohesive_energy_eV_per_atom": 3.26, "band_gap_eV": 0.0, "states_at_fermi_level_per_eV_per_atom": 0.53, "unenhanced_sommerfeld_coefficient_mJ_per_K2_per_mol_of_atoms": 1.25, "density_g_per_cm3": 8.39, "volume_Å3_per_atom": 26.36, "magnetic_order": "none", "formation_energy_with_spin_orbit_eV_per_atom": -0.733, "band_gap_with_spin_orbit_eV": 0.0, "states_at_fermi_level_with_spin_orbit_per_eV_per_atom": 0.54, "dimensions_of_bonding": 3, "is_polar": false, "nearest_neighbours_Å": {"Au–In": 2.91, "Sr–Au": 3.24}, "neighbours": {"Sr": "5 Au (4 at 3.24 and 1 at 3.26 Å) and 6 In (2 at 3.50 and 4 at 3.59 Å)", "Au1": "6 In at 2.91 Å and 3 Sr at 3.26 Å", "Au2": "3 In at 3.06 Å and 6 Sr at 3.24 Å", "In": "4 Au (2 at 2.91 and 2 at 3.06 Å), 2 In at 3.32 Å and 6 Sr (2 at 3.50 and 4 at 3.59 Å)"}, "lowest_mixture_of_other_formulas": [{"formula": "Sr3Au4In4", "space_group": "Immm", "share_of_atoms": 0.407, "formation_energy_eV_per_atom": -0.697, "structure_is_from": "Alexandria"}, {"formula": "Sr3Au2In4", "space_group": "C2/m", "share_of_atoms": 0.333, "formation_energy_eV_per_atom": -0.689, "structure_is_from": "Alexandria"}, {"formula": "Sr3Au3In", "space_group": "Pnma", "share_of_atoms": 0.259, "formation_energy_eV_per_atom": -0.78, "structure_is_by_analogy": true}], "energy_above_that_mixture_meV_per_atom": -9}, "structure": {"cell": {"a": 7.913, "c": 4.374}, "sites": [["Sr", "3f", 0.4125, 0, 0], ["Au", "1a", 0, 0, 0], ["Au", "2d", "1/3", "2/3", 0.5], ["In", "3g", 0.758, 0, 0.5]], "relaxed_in": "r²SCAN", "before_relaxation": {"source": "a calculated one from the Alexandria database", "space_group": "P-62m", "cell": {"a": 8.016, "c": 4.384}, "sites": [["Sr", "3f", 0.4095, 0, 0], ["Au", "1a", 0, 0, 0], ["Au", "2d", "1/3", "2/3", 0.5], ["In", "3g", 0.7553, 0, 0.5]]}}, "notes_on_the_results": {"notes": ["The crystal lies 20 meV per atom above another structure of this formula, one from the Materials Project in space group Pnma. That structure has a formation energy of −0.745 eV per atom and 26.4 Å³ per atom, and is listed with 12 atoms in its primitive cell. On its own mesh of k-points, that structure's gap is zero in r²SCAN. The Materials Project or the COD lists a sample in that space group.", "No lower state came from starting with parallel spins."]}, "run_times": {"relaxation_and_ground_state": ["The learned potential PET-MAD, first guess at the structure, which DFT may not use (9 atoms): 10 s on 4 vCPUs (AMD EPYC).", "r²SCAN single point, 5 runs (9 atoms): from 15 s (200 k-points, light settings) to 30 s (539 k-points) on 4 vCPUs (AMD EPYC), summing to 1.9 min.", "r²SCAN relaxation (9 atoms, 225 k-points, 4 steps): 29 s on 4 vCPUs (AMD EPYC).", "r²SCAN single point with band energies (9 atoms, 225 k-points, bands at 116 k-points): 19 s on 16 vCPUs (AMD EPYC).", "r²SCAN single point with density of states (9 atoms, 112 k-points, 896-point k-mesh for the density of states): 27 s on 4 vCPUs (AMD EPYC).", "r²SCAN+SOC single point with density of states (9 atoms, 112 k-points, 896-point k-mesh for the density of states): 28 s on 16 vCPUs (AMD EPYC).", "Together these used 24 vCPU-minutes."]}}